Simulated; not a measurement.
{"step": "Rh(PF3)* → Rh* + PF3*", "face": "Rh(211)", "about": "Part of a network of reactions for the thermal atomic layer deposition of Rh on itself. The slab was cut from the crystal at rev-vdW-DF2's lattice (a = 3.811 Å), and is 8.4 Å thick, with its lowest 50% of atoms held. It has (111) terraces three atoms wide, between (100) steps. In rev-vdW-DF2's tests of this slab with Cl, CO and an adatom, a finer k-mesh than the energies' moved an energy of adsorption by up to 0.02 eV (1.3%), a wider cell (where the site was the same) by 0.006 eV (0.4%), and more held layers by 0.03 eV (1.7%), where the percentages are of those energies' mean size. The clean slab has no moment in rev-vdW-DF2, but r²SCAN+rVV10 has a magnetic state that is 2 meV an atom lower, which isn't used.", "method": "Plane-wave PAW DFT in our DFT code. rev-vdW-DF2 made the structures and vibrations, from starts that learned potentials proposed, and r²SCAN+rVV10, optB88-vdW and RPBE are single points on those structures. optB88-vdW is close kin to rev-vdW-DF2, so their agreement shows little, and RPBE has no dispersion, so it binds large fragments too weakly. A star marks what is adsorbed. Each fragment is alone in its cell on a clean face, where a film that grows is crowded and rough. Energies are electronic, with no zero-point energy unless they say so. The slab is Rh72, with its lowest 36 atoms held, in a cell of 1.07 nm² by 25 Å, with a dipole correction. Its k-mesh is 2×2 shifted for structures and 3×3 for energies, which are extrapolated from a Gaussian smearing of 0.2 eV. Each energy had a search for lower electronic states. rev-vdW-DF2's also tested for a magnet, and the other methods have spin only where it found one. Wavenumbers are with the slab held still, so by the reduced mass the stretch of a bond to one of its atoms is too low, by up to about half where that atom is much the lighter. Reactants and products are each at their lowest found, and apart, from runs that aren't among those timed here. Atoms count as bonded within 1.22 times the sum of their covalent radii plus 0.1 Å, and hollows of different stacking aren't told apart.", "search": "The learned potential PET-MAD began 18 scans and 40 guesses with the bonds half made, and refined the lowest, which it also tried at 24 other places. Another learned potential climbed from 32 copies of the lowest tops. DFT tried 4 of the lowest paths, and a lower one may exist. Moves between sites and conformers are taken to be faster than the step. One calculator jumped between all these structures, which is the likely cause of any warning on its trajectory's energy.", "known_errors": ["Against 15 barriers of small molecules on Ru, Rh, Ir and NiAl, derived from measurements (three are those of functionals that match molecular beams, one of them RPBE), the mean absolute error was 0.41 eV (46% of the mean size) in rev-vdW-DF2, 0.50 (55%) in r²SCAN+rVV10, 0.35 (39%) in optB88-vdW and 0.16 (18%) in RPBE. On average rev-vdW-DF2 put the 7 from the gas 0.56 eV (77%) too low, the 5 splittings on the surface 0.29 eV (31%) too low and the 3 recombinations 0.28 eV (22%) too high. In rev-vdW-DF2, 29 differences between them of over 0.2 eV (0.87 on average) were 58% off, and 86% had the right sign. So rev-vdW-DF2 missed our pass mark (0.2 eV and 25%, with differences under 50% off and 85% right in sign). RPBE met it. Trends between faces are barely tested. No measured case had a halogen, a precursor or a large ligand, or was on Mo or a silicide.", "In all 26 whole reactions that were checked against tabulated enthalpies (of metal halides, carbonyls and RuO₄), all four methods put the way from the gaseous precursor to the film too far uphill, by a mean 1.6 to 1.9 eV a molecule (47% to 57% of the mean size). Their spread doesn't show this error, and how it's shared among the steps is unknown.", "A random 162 steps were searched again on PET-MAD alone, about three times as hard and from another seed. In rev-vdW-DF2 its top was over 0.1 eV lower (about 14% of a typical barrier) in 24, and that much higher in 11. Only 10 of the lower ones were converged saddles that lead to the products, and those were at most 0.5 eV lower.", "As a test of the program alone, VASP made r²SCAN+rVV10 single points on the same structures for 1099 steps of smaller fragments without spin. Its barriers differed from our DFT code's by a mean 0.004 eV (0.6% of their mean size), and by at most 0.03."], "outcome": "On the lowest proposed path DFT found no saddle, and its start relaxed straight to the products. The top is no stationary point: DFT relaxed it with its reacting coordinates held where PET-MAD's path was highest, and with springs on any other bond within the adsorbate that was about to part.", "top_above_the_reactants_eV": {"rev-vdW-DF2": 0.11, "r²SCAN+rVV10": 0.07, "optB88-vdW": 0.14, "RPBE": 0.15, "range": "0.08 eV, 68% of their mean size (0.07 eV without RPBE)"}, "reaction_energy_eV": {"rev-vdW-DF2": -0.07, "r²SCAN+rVV10": -0.09, "optB88-vdW": -0.06, "RPBE": -0.1, "range": "0.04 eV, of values near zero (0.03 eV without RPBE)", "signs": "agree"}, "rates": {"about": "By transition-state theory, at kT/h over the highest in free energy of the top and the two sides, with no tunnelling, diffusion or count of equivalent paths. Where two fragments meet, a constant is per site, and is to be multiplied by both coverages. The adsorbate's atoms vibrate harmonically on a rigid slab, with imaginary modes and those under 50 cm⁻¹ raised to that, which understates the entropy of what is loosely bound.", "°C": [200, 300, 400], "forward": {"rev-vdW-DF2_zero_point_change_to_the_top_eV": -0.02, "rev-vdW-DF2_prefactor_over_the_top_at_300_°C_per_s": "2.1e+12", "log10_rate_constant_per_s": {"rev-vdW-DF2": [11.3, 11.5, 11.6], "r²SCAN+rVV10": [11.8, 11.9, 12.0], "optB88-vdW": [11.0, 11.2, 11.4], "RPBE": [10.9, 11.1, 11.3], "range": [0.9, 0.8, 0.7], "range_without_RPBE": [0.8, 0.7, 0.6]}}, "backward": {"rev-vdW-DF2_zero_point_change_to_the_top_eV": -0.02, "rev-vdW-DF2_prefactor_over_the_top_at_300_°C_per_s": "2.2e+12", "log10_rate_constant_per_s": {"rev-vdW-DF2": [10.6, 10.9, 11.1], "r²SCAN+rVV10": [10.8, 11.1, 11.3], "optB88-vdW": [10.4, 10.7, 11.0], "RPBE": [9.9, 10.3, 10.6], "range": [0.9, 0.8, 0.7], "range_without_RPBE": [0.4, 0.4, 0.3]}}}, "in_rev-vdW-DF2": {"apart": {"Rh(PF3)*": "Rh to 5 Rh", "Rh*": "Rh to 5 Rh", "PF3*": "P to 1 Rh"}, "along_the_path": {"top": {"eV_against_the_top_on_the_structures_mesh": 0.0, "parting_Rh1–P3_Å": 2.6, "bonded": "Rh to 5 Rh; P to 1 Rh"}, "after": {"eV_against_the_top_on_the_structures_mesh": -0.15, "parting_Rh1–P3_Å": 3.33, "bonded": "Rh to 5 Rh; P to 1 Rh"}}, "at_the_top": {"bonds_to_the_slab_Å": {"Rh1–Rh(s)": [2.55, 2.56, 2.64, 2.66, 2.66], "P3–Rh(s)": [2.18]}, "own_bonds_Å": {"Rh1–P3": 2.6, "F2–P3": 1.6, "P3–F4": 1.59, "P3–F5": 1.59}, "bader_charge_e": -0.01, "bader_charges_e": {"Rh1": 0.03, "F2": -0.79, "P3": 2.34, "F4": -0.79, "F5": -0.8}, "work_function_eV": {"clean": 5.15, "with_it": 5.45}, "d_band_centre_of_the_bonded_atoms_when_clean_eV": -1.76, "largest_move_of_a_slab_atom_Å": 0.13, "wavenumbers_cm-1": "20i 21 40 95 121 143 169 179 200 298 355 483 760 775 793", "structure_Å": "Rh1 0.00 0.00 0.75; F2 -1.65 0.92 2.86; P3 -2.07 -0.49 2.23; F4 -3.41 -0.62 3.09; F5 -1.21 -1.43 3.18; Rh(s) -1.04 0.92 -1.40; Rh(s) 1.08 -0.82 -1.42; Rh(s) 1.40 1.74 -0.67; Rh(s) -0.34 -2.53 0.02; Rh(s) -2.46 -0.80 0.11"}}, "run_times": ["a search for a fragment's poses with the learned potential PET-MAD (77 atoms): 837 s on 16 vCPUs (Intel Xeon).", "a search for a step's saddles with the learned potential PET-MAD (77 atoms): 1,096 s on 16 vCPUs (Intel Xeon).", "rev-vdW-DF2 search for a saddle and its ends in our DFT code, with the learned potential PET-MAD choosing the steps, 2 runs (77 atoms): 664 to 885 s each on 16 vCPUs (AMD EPYC, Intel Xeon).", "rev-vdW-DF2 relaxation of a slab in our DFT code (72 atoms): 34 s on 16 vCPUs (AMD EPYC).", "rev-vdW-DF2 single point on a slab in our DFT code, with a search for lower electronic states, 3 runs (72 to 77 atoms): 25 to 606 s each on 16 vCPUs (AMD EPYC).", "r²SCAN+rVV10 single point on a slab in our DFT code, with a search for lower electronic states, 2 runs (72 to 77 atoms): 122 to 320 s each on 16 vCPUs (AMD EPYC, Intel Xeon).", "optB88-vdW single point on a slab in our DFT code, with a search for lower electronic states, 2 runs (72 to 77 atoms): 38 to 137 s each on 16 vCPUs (AMD EPYC, Intel Xeon).", "RPBE single point on a slab in our DFT code, with a search for lower electronic states, 2 runs (72 to 77 atoms): 29 to 52 s each on 16 vCPUs (AMD EPYC).", "searches for saddles and their ends with a learned potential, and not DFT (77 atoms): 43 s on one shared H100.", "rev-vdW-DF2 force constants of an adsorbate by finite differences in our DFT code (77 atoms): 1,071 s on 16 vCPUs (AMD EPYC)."]}